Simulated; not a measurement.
{"formula": "TiO2", "space_group": "P4_2/mnm", "property": "point defect", "of": {"defect": "interstitial Cl"}, "method": {"name": "HSE06 supercell at one k-point, with the atoms relaxed from where r²SCAN left them after a search in PBEsol, and corrected for its size, with r²SCAN's changes of energy in a larger supercell of 192 atoms", "program": "VASP 6.6.1, with our DFT code for the band gap and the permittivities, and pydefect 0.10.1 for the correction", "known_error": "This sort of defect wasn't checked systematically, but donors' levels deeper than 0.1 eV were 0.3 eV from measured ones on average, and anion vacancies' 0.5 eV; those tests had no larger supercell and no relaxation in the hybrid. This method failed a later check on impurities of many sorts, though it would have passed without the cases in Ge. It missed 11 of 52 measured levels, and we allowed at most a fifth. With each missed one put at a band edge, it was off by 17% of the gap on average, and a guess of mid-gap by 24%. That leaves out 54 more, which it hadn't settled or hadn't been run for. Of the 33 in hosts other than Ge it missed 2, and was off by 9%, against that guess's 24%."}, "notes": ["Charges from +1 to −1 were calculated, in a supercell of 78 atoms whose images lie 9.7 Å apart. There, at one mean-value k-point, away from Γ, VASP relaxed eleven defect structures with PBEsol, and then, with r²SCAN, the best at each charge that the defect held. A relaxation stops, often at its first step in the second functional, once it is predicted to gain under 4 meV more in the first or 8 meV in the second, and that gain is counted. One that runs out of steps may have up to 50 meV left. The size correction (after Kumagai and Oba) uses a static permittivity of over 200.", "In such a compound of Ti, HSE06's gap may be too wide as well as too narrow, and the levels' depths err with it.", "The remaining notes are on the crystal's structure and ground state.", "A real form can lie above another if it is made at high pressure or temperature. DFT can also misrank two forms, as r²SCAN puts rutile above anatase, and hcp Co above bcc.", "The gap in r²SCAN is typically 20 to 30% too narrow, by our tests."], "caution": "Some of these results are doubtful; see the notes after them.", "values": {"host_band_gap_eV": 3.4, "stable_charges": [1, -1], "transition_levels": [{"charges": "+1/-1", "above_valence_band_eV": 2.05, "below_conduction_band_eV": 1.35}]}, "structure": {"cell": {"a": 4.597, "c": 2.954}, "sites": [["Ti", "2a", 0, 0, 0], ["O", "4f", 0.3046, 0.3046, 0]], "relaxed_in": "r²SCAN", "starting_structure": "a measured one from the Crystallography Open Database"}, "ground_state": {"method": "r²SCAN", "program": "our DFT code", "energy_above_hull_meV_per_atom": 14, "magnetic_order": "none"}, "notes_on_the_results": {"notes": ["VASP then relaxed the perfect cell and four of the defect's structures in HSE06, on the same lattice. The perfect cell's atoms moved by up to 0.01 Å, which gained 0.03 eV, and the defect's structures were given the same moves beforehand. The valence-band top is the perfect cell's highest level, moved by r²SCAN's step from its k-point to the true top. The gap of 3.40 eV is HSE06's by our DFT code on r²SCAN's structure, plus the 0.02 eV by which relaxing widened it at the cell's k-point.", "With r²SCAN, VASP also relaxed the states that are stable or nearly so in a larger supercell, of 192 atoms whose images lie 13.0 Å apart, and corrected them likewise. That changed their energies by +0.01 eV at +1, +0.04 eV at 0 and +0.09 eV at −1. HSE06 wasn't run in that cell, and its energies at those charges are given the same changes.", "As the Fermi level rises through the gap, the defect's charge goes from +1 to −1. (+1/−1) lies 2.05 eV above the valence-band top and 1.35 eV below the conduction-band bottom. It takes more than one electron at once (negative U), and there the charge 0 lies 0.94 eV higher.", "Counting from the valence-band top, the study from r²SCAN's energies, in HSE06's gap of 3.38 eV on r²SCAN's structure, has (+1/−1) at 1.87 eV.", "At a charge of −1, it has 6 O at 2.30 to 2.55 Å and 4 Ti at 2.37 to 2.77 Å, and one O atom has moved 1.4 Å away from it. At a charge of +1, it has 3 Ti at 2.31 to 2.37 Å and 6 O at 2.53 to 2.70 Å, and one O atom has moved 2.3 Å away from it.", "The defect's own relaxation in HSE06 gained 0.08 eV at +1, 0.07 eV at 0 and 0.06 eV at −1.", "Only its likeliest places were calculated, so a lower one may have been missed. At a charge of +1 it has pushed one O so far that it may have taken that atom's site, and left that atom as the interstitial. The two may then cost less apart. Only the nearest neighbours are listed, so longer bonds may be left out.", "The functionals r²SCAN and HSE06 agree that this defect can turn positive (a donor level) or negative (an acceptor level), and that it is stable at a charge of +1 and −1. A level counts here however deep it is, and needn't dope the crystal. The one level that can be compared is (+1/−1): r²SCAN and HSE06 put it 56% and 60% of the way up their gaps, and differ by 4% of the gap. These results aren't independent: the hybrid starts from r²SCAN's structures and spins and tries no other charge, and r²SCAN takes HSE06's band edges. The defect wasn't calculated in DD-RSH-CAM.", "The remaining notes are on the crystal's structure and ground state.", "The crystal lies 14 meV per atom above another structure of this formula, a measured one (COD 7206075) in space group I4_1/amd."]}, "run_times": {"this_property": ["Our DFT code, r²SCAN single point (6 atoms, 144 k-points): 5 s on 4 vCPUs (AMD EPYC).", "Our DFT code, HSE06 single point with band energies (6 atoms, 200 k-points, bands at 3 k-points): 17 s on 16 vCPUs (AMD EPYC).", "Our DFT code, r²SCAN single point with band energies (6 atoms, 490 k-points, bands at 4 k-points): 9 s on 4 vCPUs (Intel Xeon).", "Our DFT code, r²SCAN DFPT Γ-point phonons, permittivity and Born charges with their ground state (6 atoms, 216 k-points, further k-points of its own for the field's response): 23 s on 4 vCPUs (AMD EPYC).", "Our DFT code, r²SCAN DFPT Γ-point phonons with their ground state (6 atoms, 882 k-points): 14 s on 16 vCPUs (AMD EPYC).", "pydefect, finite-size charge corrections, 21 runs: 1 to 3 s each on 4 vCPUs, summing to 45 s.", "Its runs, timed or not, include those on the perfect crystal, and the semilocal search for the defect's structures."]}}